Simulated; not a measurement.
{"formula": "K3SmAs2S8", "space_group": "C2/c", "property": "formation and cohesive energy", "units": {"formation energy": "eV per atom"}, "notes": ["The measured volume is a single paper's, mostly at room temperature, and other papers' can differ from it by 1 or 2%.", "These energies are for 0 K, without zero-point motion, and without spin–orbit coupling unless their method names it.", "The starting structure is a measured one from the Crystallography Open Database, with 28 atoms in the primitive cell.", "Our PAW files hold the 4f electrons of Sm in the core, as those of a trivalent ion, so its 4f moments and levels are left out unless a method treats that shell by name.", "A method without structure_from relaxed the crystal itself. Its time sums all of its runs on this crystal, with any search of magnetic orders. A method with structure_from starts from that ground state, whose runs its time leaves out, and so does one with relaxed_again_from, which then relaxes the crystal by its own method. Runs on elements and free atoms, which many crystals share, are mostly left out too. Machines differ, so like runs' times can differ severalfold. K-points are counted before symmetry."], "calculated": {"the local density approximation": [{"method": "LDA", "program": "our DFT code", "notes": ["Its PAW files were made for PBE, and in tests two programs' LDA formation energies typically differed by 0.01 eV per atom, and by 0.02 in oxides."], "values": {"formation energy": -0.937}, "volume_above_measured_percent": -7.9, "vCPU_hours": 0.62, "longest_run": "Our DFT code, LDA single point (28 atoms, 16 k-points, spin-polarised): 75 s on 4 vCPUs (AMD EPYC)"}], "GGAs": [{"method": "BLYP", "program": "our DFT code", "values": {"formation energy": -0.948}, "volume_above_measured_percent": 16.7, "vCPU_hours": 1.1, "longest_run": "Our DFT code, BLYP single point (28 atoms, 16 k-points, spin-polarised): 75 s on 4 vCPUs (AMD EPYC)"}, {"method": "PBE", "program": "VASP 6.6.1", "values": {"formation energy": -0.922}, "volume_above_measured_percent": 7.6}, {"method": "PBE", "program": "our DFT code", "values": {"formation energy": -0.923}, "volume_above_measured_percent": 7.6, "vCPU_hours": 0.8, "longest_run": "Our DFT code, PBE single point (28 atoms, 16 k-points, spin-polarised): 87 s on 4 vCPUs (AMD EPYC)"}, {"method": "PBEsol", "program": "our DFT code", "values": {"formation energy": -0.922}, "volume_above_measured_percent": -0.4, "vCPU_hours": 1.1, "longest_run": "Our DFT code, PBEsol relaxation (28 atoms, 16 k-points, 8 steps): 2.0 min on 16 vCPUs (AMD EPYC)"}, {"method": "PBEsol", "program": "VASP 6.6.1", "values": {"formation energy": -0.924}, "volume_above_measured_percent": -0.4}, {"method": "revPBE", "program": "our DFT code", "values": {"formation energy": -0.886}, "volume_above_measured_percent": 16.3, "vCPU_hours": 0.8, "longest_run": "Our DFT code, revPBE single point (28 atoms, 16 k-points, spin-polarised): 73 s on 4 vCPUs (AMD EPYC)"}, {"method": "RPBE", "program": "our DFT code", "values": {"formation energy": -0.885}, "volume_above_measured_percent": 17.5, "vCPU_hours": 0.85, "longest_run": "Our DFT code, RPBE single point (28 atoms, 16 k-points, spin-polarised): 87 s on 4 vCPUs (AMD EPYC)"}], "GGAs with dispersion forces": [{"method": "BEEF-vdW", "program": "VASP 6.6.1", "values": {"formation energy": -0.96}, "volume_above_measured_percent": 6.9}, {"method": "optB86b-vdW", "program": "VASP 6.6.1", "values": {"formation energy": -0.978}, "volume_above_measured_percent": -1.9}, {"method": "optB88-vdW", "program": "VASP 6.6.1", "values": {"formation energy": -1.006}, "volume_above_measured_percent": -0.8}, {"method": "PBE+D3", "program": "our DFT code", "values": {"formation energy": -0.958}, "volume_above_measured_percent": -2.6, "vCPU_hours": 0.92, "longest_run": "Our DFT code, PBE+D3 relaxation (28 atoms, 16 k-points, 8 steps): 91 s on 16 vCPUs (AMD EPYC)"}, {"method": "rev-vdW-DF2", "program": "VASP 6.6.1", "values": {"formation energy": -0.964}, "volume_above_measured_percent": -1.2}, {"method": "revPBE+D3", "program": "our DFT code", "values": {"formation energy": -0.975}, "volume_above_measured_percent": -3.9, "vCPU_hours": 0.82, "longest_run": "Our DFT code, revPBE+D3 relaxation (28 atoms, 16 k-points, 9 steps): 88 s on 16 vCPUs (Intel Xeon)"}, {"method": "rVV10", "program": "VASP 6.6.1", "values": {"formation energy": -0.951}, "volume_above_measured_percent": -0.4}, {"method": "vdW-DF-cx", "program": "VASP 6.6.1", "values": {"formation energy": -0.964}, "volume_above_measured_percent": -1.4}, {"method": "vdW-DF2", "program": "VASP 6.6.1", "values": {"formation energy": -1.007}, "volume_above_measured_percent": 7.2}, {"method": "vdW-DF3-opt2", "program": "VASP 6.6.1", "values": {"formation energy": -0.963}, "volume_above_measured_percent": -2.7}], "meta-GGAs": [{"method": "LAK", "program": "VASP 6.6.1", "values": {"formation energy": -1.105}, "volume_above_measured_percent": 2.1}, {"method": "MS2", "program": "VASP 6.6.1", "values": {"formation energy": -1.043}, "volume_above_measured_percent": 3.0}, {"method": "revTPSS", "program": "VASP 6.6.1", "notes": ["In our tests this functional took one or more elements, which it isn't run on, to energies that seem too low by over 0.1 eV per atom. A compound could do the same."], "values": {"formation energy": -0.98}, "volume_above_measured_percent": 5.2}, {"method": "r²SCAN", "program": "our DFT code", "values": {}, "volume_above_measured_percent": 2.4, "vCPU_hours": 0.52, "longest_run": "Our DFT code, r²SCAN relaxation (28 atoms, 16 k-points, 6 steps): 18 s on 16 vCPUs (AMD EPYC)", "notes_on_the_results": {"notes": ["Its formation energy is from bcc K (space group Im-3m), rhombohedral Sm (space group R-3m), black As (space group Cmce, not its usual form) and orthorhombic S₈ (space group Fddd)."]}}, {"method": "r²SCAN", "program": "VASP 6.6.1", "values": {}, "volume_above_measured_percent": 2.4, "notes_on_the_results": {"notes": ["Its formation energy is from bcc K (space group Im-3m), rhombohedral Sm (space group R-3m), black As (space group Cmce, not its usual form) and orthorhombic S₈ (space group Fddd)."]}}, {"method": "r²SCAN+D3", "program": "our DFT code", "values": {"formation energy": -1.1}, "volume_above_measured_percent": -2.2, "vCPU_hours": 0.49, "longest_run": "Our DFT code, r²SCAN+D3 relaxation (28 atoms, 12 k-points, 5 steps): 23 s on 16 vCPUs (AMD EPYC)"}, {"method": "r²SCAN+D4", "program": "our DFT code", "values": {"formation energy": -1.084}, "volume_above_measured_percent": -0.5, "vCPU_hours": 0.39, "longest_run": "Our DFT code, r²SCAN+D4 single point (28 atoms, 16 k-points, spin-polarised): 19 s on 16 vCPUs (Intel Xeon)"}, {"method": "r²SCAN+rVV10", "program": "our DFT code", "values": {"formation energy": -1.089}, "volume_above_measured_percent": -1.9, "vCPU_hours": 0.57, "longest_run": "Our DFT code, r²SCAN+rVV10 relaxation (28 atoms, 16 k-points, 7 steps): 25 s on 16 vCPUs (AMD EPYC)"}, {"method": "r²SCAN-L", "program": "VASP 6.6.1", "notes": ["In our tests this functional took one or more elements, which it isn't run on, to energies that seem too low by over 0.1 eV per atom. A compound could do the same."], "values": {"formation energy": -1.043}, "volume_above_measured_percent": 1.3}, {"method": "SCAN", "program": "VASP 6.6.1", "values": {"formation energy": -1.089}, "volume_above_measured_percent": 1.0}], "hybrid functionals": [{"method": "B3LYP", "program": "our DFT code", "values": {"formation energy": -1.059}, "volume_above_measured_percent": 12.5, "vCPU_hours": 5.0, "longest_run": "Our DFT code, B3LYP relaxation (28 atoms, 6 k-points, 9 steps): 14 min on 16 vCPUs (AMD EPYC)"}, {"method": "HSE06", "program": "our DFT code", "values": {}, "volume_above_measured_percent": 5.9, "vCPU_hours": 5.0, "longest_run": "Our DFT code, HSE06 relaxation (28 atoms, 6 k-points, 6 steps): 12 min on 16 vCPUs (AMD EPYC)"}, {"method": "HSE06+D3", "program": "our DFT code", "values": {"formation energy": -1.081}, "volume_above_measured_percent": -6.1, "vCPU_hours": 4.1, "longest_run": "Our DFT code, HSE06+D3 relaxation (28 atoms, 6 k-points, 7 steps): 8.0 min on 16 vCPUs (AMD EPYC)"}, {"method": "HSEsol", "program": "our DFT code", "values": {"formation energy": -1.042}, "volume_above_measured_percent": 0.2, "vCPU_hours": 6.3, "longest_run": "Our DFT code, HSEsol relaxation (28 atoms, 6 k-points, 6 steps): 18 min on 16 vCPUs (Intel Xeon)"}, {"method": "PBE0", "program": "our DFT code", "values": {}, "volume_above_measured_percent": 5.7, "vCPU_hours": 4.5, "longest_run": "Our DFT code, PBE0 relaxation (28 atoms, 6 k-points, 8 steps): 12 min on 16 vCPUs (AMD EPYC)"}, {"method": "r²SCAN0", "program": "our DFT code", "values": {}, "volume_above_measured_percent": 2.2, "vCPU_hours": 9.9, "longest_run": "Our DFT code, r²SCAN0 relaxation (28 atoms, 6 k-points, 6 steps): 29 min on 16 vCPUs (Intel Xeon)"}, {"method": "r²SCANh", "program": "our DFT code", "values": {}, "volume_above_measured_percent": 2.4, "vCPU_hours": 3.4, "longest_run": "Our DFT code, r²SCANh relaxation (28 atoms, 6 k-points, 6 steps): 8.9 min on 16 vCPUs (Intel Xeon)"}]}, "without_a_value": [{"methods": ["HSE06 in VASP"], "why": "Our set-up doesn't run it."}, {"methods": ["AM05 in VASP"], "why": "It ran, and gave no value of this that we count. Its report says: Elemental S couldn't be calculated in AM05, so there is no formation energy."}, {"methods": ["r²SCAN in ABINIT"], "why": "Our set-up doesn't run it."}, {"methods": ["OFR2 in VASP"], "why": "Our set-up doesn't run it."}]}